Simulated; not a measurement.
{"formula": "HfPTe", "space_group": "Immm", "property": "orbital make-up of the electronic states", "method": {"name": "r²SCAN, with Löwdin's projections of the states", "program": "our DFT code", "known_error": "In our tests on 61 crystals, our DFT code and VASP agreed within 0.05 eV on a centre and 1 point on a share nine times in ten, but another choice of orbitals often changes a share by 10 to 60% of itself, and typically moves a centre by 0.1 eV, or by 0.3 for an early metal's d and 0.7 for a metal's p."}, "notes": ["Our DFT code projects the states on free atoms' orbitals, made orthogonal by Löwdin's method, and our own script averages over energy, so counts and shares are approximate.", "A shell's centre is the mean energy of the middle 80% of its filled states, over all its element's atoms, and its marks are the means around their 10% and 90% points. Its count includes its share of the bonds, so a formally empty shell has one too.", "Energies are from the Fermi level, and states are counted down to −17 eV. A shell may have gaps between its marks, so its centre is a mean and needn't be a level. Weight in a distant band can pull a mark far out, and the centre too.", "Densities of states are of both spins, and are converged to about 5%, except beside narrow peaks and in dips. Those at the Fermi level are averaged over about 0.1 eV, so beside a steep edge they take in its tail.", "The rest of the states lies in shells that aren't named, such as most elements' outer s, or in no orbital, as between the atoms. Most metals' empty p shells aren't projected on, so their neighbours' counts and shares take in part of that weight.", "These states are calculated without spin–orbit coupling, which would split Hf 5d and Te 5p."], "values": {"filled_shells": {"Hf 5d": {"electrons_per_atom": 3.1, "centre_eV": -3.13, "lower_mark_eV": null, "upper_mark_eV": -0.8}, "P 3p": {"electrons_per_atom": 3.5, "centre_eV": -3.45, "lower_mark_eV": -7.1, "upper_mark_eV": -1.2}, "Te 5s": {"electrons_per_atom": 1.7, "centre_eV": -11.35, "lower_mark_eV": -12.3, "upper_mark_eV": -8.7}, "Te 5p": {"electrons_per_atom": 4.3, "centre_eV": -2.92, "lower_mark_eV": -5.2, "upper_mark_eV": -1.2}}, "states_at_the_fermi_level_per_eV_per_atom": 0.073, "mean_states_per_eV_per_atom_in_ranges_from_the_fermi_level": {"−1.5 to 0 eV": 0.45, "−0.3 to 0 eV": 0.14, "0 to 0.3 eV": 0.086, "0 to 1.5 eV": 0.21}, "shares_at_the_fermi_level_percent": {"Te 5p": 42, "Hf 5d": 35, "P 3p": 21, "the rest": 2}, "states_at_the_fermi_level_per_eV_per_atom_of_its_element": {"Hf 5d": 0.076, "P 3p": 0.045, "Te 5s": 0.001, "Te 5p": 0.09}}, "structure": {"cell": {"a": 3.657, "b": 5.662, "c": 13.133}, "sites": [["Hf", "4i", 0, 0, 0.3781], ["P", "4g", 0, 0.3025, 0], ["Te", "4j", 0.5, 0, 0.2021]], "relaxed_in": "r²SCAN", "starting_structure": "a calculated one from the Alexandria database"}, "ground_state": {"method": "r²SCAN", "program": "our DFT code", "energy_above_hull_meV_per_atom": 47, "magnetic_order": "none"}, "notes_on_the_results": {"notes": ["Part of Hf 5d lies far down, among the s bands, which pull its lower mark down to −9.4 eV, so that isn't given as a value.", "Within 1.5 eV of the Fermi level the density of states, per eV and atom and averaged over about 0.1 eV, is highest (0.93) at the lower end of that range. Within 1.5 eV of the Fermi level it is lowest (0.066) at +0.05 eV.", "The remaining notes are on the crystal's structure and ground state.", "Spin–orbit coupling takes the ground state's density of states at the Fermi level from 0.07 to 0.05 per eV per atom."]}, "run_times": {"this_property": ["Our DFT code, r²SCAN single point with density of states (6 atoms, 10×10×10 k-mesh, 19×19×19 k-mesh for the density of states): 38 s on 16 vCPUs (AMD EPYC)."]}}